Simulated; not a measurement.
{"material": "amorphous Hf₃₇Al₃₃Sc₃₀ oxide", "nominal_atomic_percent": {"Al": 12.29, "Hf": 13.78, "O": 62.76, "Sc": 11.17}, "how_its_cells_were_made": "The learned potential PET-MAD-S 1.6 cooled 6 melts of about 102 atoms (starting temperature 3900 to 4500 K) at 86 to 99 K/ps, with its pressure corrected to DFT's, to 45% of their starting temperature, and then to 300 K in a few ps. VASP, in r²SCAN+rVV10 without spin, then relaxed each glass's atoms and volume at 0 K. Springs kept the hot anions from pairing. So fast a quench leaves more disorder than a real glass has, and the composition may really crystallise or unmix.", "cell": "Number 3 of 6. One cell's values scatter about the glass's.", "atoms_in_the_cell": {"Al": 13, "Hf": 14, "O": 64, "Sc": 11}, "structure": {"method": "A learned potential's quench, last relaxed in r²SCAN+rVV10 by our DFT code.", "cubic_cell_side_angstrom": 10.576, "positions_angstrom": {"Al": [[3.18, 4.92, 5.7], [8.93, 1.58, 0.25], [6.35, 9.22, 1.58], [0.39, 3.93, 7.0], [8.99, 1.51, 7.95], [2.12, 1.67, 2.1], [6.66, 6.35, 9.44], [0.81, 3.48, 4.36], [5.5, 0.19, 4.05], [0.46, 4.02, 1.27], [6.55, 3.0, 8.95], [8.65, 7.09, 1.31], [7.68, 7.12, 4.01]], "Hf": [[3.4, 3.05, 8.34], [0.08, 9.87, 2.08], [9.19, 6.55, 6.67], [5.84, 2.27, 6.2], [5.02, 6.64, 2.52], [7.64, 9.65, 6.42], [5.44, 3.57, 3.44], [2.17, 0.26, 10.09], [2.78, 1.11, 5.16], [1.12, 8.72, 7.36], [4.32, 8.07, 5.55], [7.07, 4.17, 1.03], [1.41, 7.26, 0.42], [0.61, 6.46, 3.95]], "O": [[3.54, 4.77, 9.42], [7.34, 6.29, 7.64], [4.26, 6.15, 6.45], [7.9, 7.4, 10.19], [8.65, 5.35, 1.02], [4.96, 2.4, 9.47], [4.0, 10.45, 9.44], [4.78, 1.74, 4.26], [3.48, 0.83, 1.36], [7.56, 2.89, 2.64], [0.5, 5.44, 0.23], [2.23, 4.41, 7.14], [7.23, 1.85, 7.71], [5.18, 3.09, 1.47], [4.76, 8.58, 1.92], [3.05, 8.24, 7.09], [4.1, 4.92, 2.87], [9.66, 8.24, 7.76], [7.28, 2.27, 10.52], [3.9, 1.72, 6.74], [5.89, 7.17, 4.45], [1.67, 0.06, 3.34], [9.83, 3.03, 8.06], [6.38, 0.1, 2.58], [8.26, 8.17, 5.36], [1.1, 2.42, 5.9], [5.67, 3.82, 7.55], [0.08, 4.43, 2.94], [2.18, 2.44, 3.71], [0.42, 7.32, 5.73], [3.08, 6.51, 1.13], [0.88, 9.88, 8.92], [1.93, 9.21, 0.86], [4.59, 3.98, 5.29], [7.32, 4.55, 9.51], [1.54, 10.3, 6.05], [6.68, 5.2, 2.96], [6.96, 3.45, 5.08], [7.42, 9.49, 8.34], [2.06, 3.32, 1.28], [7.96, 5.73, 5.2], [6.32, 9.96, 0.03], [1.72, 7.35, 9.05], [9.58, 10.14, 3.8], [9.95, 8.29, 0.78], [1.06, 7.94, 2.73], [10.2, 4.58, 5.47], [3.37, 7.42, 3.89], [1.93, 5.02, 4.53], [9.73, 2.29, 4.11], [2.04, 2.06, 9.19], [7.29, 7.88, 2.28], [10.29, 5.44, 7.93], [9.24, 0.4, 6.62], [9.26, 6.67, 3.19], [9.79, 3.1, 0.39], [9.2, 0.61, 9.42], [6.87, 0.55, 5.13], [5.73, 5.73, 0.61], [5.64, 9.23, 6.59], [5.17, 7.29, 9.02], [0.81, 0.94, 1.07], [8.91, 0.37, 1.51], [4.02, 9.92, 4.48]], "Sc": [[9.01, 9.09, 9.47], [3.43, 6.5, 8.4], [2.94, 9.05, 2.71], [5.24, 1.12, 0.41], [8.23, 1.06, 3.26], [8.64, 4.21, 3.96], [10.51, 0.69, 5.16], [6.22, 5.32, 6.2], [3.67, 4.51, 0.85], [9.51, 4.66, 9.6], [5.46, 9.27, 8.8]]}}, "density": {"method": "The volume that VASP's r²SCAN+rVV10 gave after the learned potential's quench.", "known_error": "It was 4% from the measured density (root mean square) in 45 oxide glasses and dense films.", "g_per_cm3": 6.13}, "thermal_conductivity": {"method": "Calculated by the harmonic theory of Allen and Feldman, in r²SCAN+rVV10 without spin, by our plane-wave PAW DFT code. That relaxed the cell's atoms again at its volume, to 0.003 eV/Å, and found its force constants by perturbation theory, at 500 eV and Γ. They were interpolated to 4×4×4 wavevectors, with the long-ranged forces of the Born charges. A mode's diffusivity sums its couplings to the others by the heat flux, and we gave that sum's delta function a Gaussian's standard deviation of 1.2 meV, which is four spacings of the lower half of the modes. The modes have Bose–Einstein statistics, and the structure is frozen at every temperature. Anharmonicity, the long free paths of sound waves, any electrons' heat and a film's interfaces are left out.", "known_error": "It usually reads low, and it failed its check on films. For about 55 bulk oxide glasses at room temperature, it gave a median 0.8 of the measured value, and 0.65 to 1.1 for eight in ten. About a quarter of those were measured as diffusivities, which we multiplied by our own heat capacities. For 19 oxide and nitride films the median was 0.8 too, but that range was 0.5 to 1.6, and it predicted the changes between one laboratory's films no better than assuming none. In–Zn and In–Ga–Zn oxides read 0.45 to 0.75, and no oxide of Hf or Zr could be checked. Other temperatures are nearly unchecked, and the cold values can be much lower still, as Si₃N₄'s was at 100 K.", "at_300_k_w_per_m_k": 0.979, "along_x_y_and_z_at_300_k_w_per_m_k": [0.94, 0.934, 1.06], "by_temperature_w_per_m_k": {"100 K": 0.429, "150 K": 0.632, "200 K": 0.786, "250 K": 0.898, "300 K": 0.979, "400 K": 1.08, "500 K": 1.14, "600 K": 1.17}}, "dielectric_response": {"method": "Perturbation theory in r²SCAN+rVV10 by our DFT code, on a shifted 2×2×2 mesh, with the ions' part from the harmonic modes at Γ. One soft mode can dominate that part in a cell.", "known_error": "These weren't themselves checked against measurements. In 356 oxide cells both constants were a median 2% above those of a method in VASP, whose static constant erred by about 25% against measured oxides. That one was 1.6 to 1.8 times too high for five of nine films with much La or Zr, and only 0.4 to 0.6 of the four highest measured constants, those of Nb₂O₅, SrTa₂O₆, LaLuO₃ and a bismuth borate.", "electronic_dielectric_constant": 3.9, "static_dielectric_constant": 16.1, "mean_born_charges_e": {"Al": 2.93, "Hf": 4.76, "O": -2.27, "Sc": 3.69}}, "run_times": ["r²SCAN+rVV10 relaxation, perturbation theory with a field and Allen–Feldman sums in our DFT code (102 atoms): 597 s on 16 vCPUs (AMD EPYC)."]}